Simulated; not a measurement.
{"series": "Responses to fields and strains: AlN with n B on cation sites, in a cell of 48 formula units, as a film at +1% strain", "what_changes": "the number n", "about": "These values are gathered from the members' own records, and the series may have further members that aren't given here. A pair of members is compared in the methods that have both. The methods disagree on it if two put it in opposite orders, each by more than any stated margin, and it's otherwise too close to tell if one is within that margin. Signs are counted likewise. A percentage is null where the mean size is within the margin. Agreement between methods doesn't show that they're right.", "quantities": [{"quantity": "the wurtzite phase's static permittivity along c", "methods_and_checks": ["DFT, for one domain at 0 K, from structures that the learned potential PET-MAD proposed. Each functional has its own relaxations. Against measurements, the static permittivity of stress-free cells in r²SCAN+rVV10 had errors of −35 to +15% (9 values) in AlN and its alloys."], "members": [{"member": "n = 0 (Al48N48)", "r²SCAN+rVV10": 9.34, "r²SCAN": 9.35, "PBEsol": 10.02, "LDA": 9.75}, {"member": "n = 2 (Al46B2N48)", "r²SCAN+rVV10": 9.49, "r²SCAN": 9.51, "PBEsol": 10.16, "LDA": 9.88}, {"member": "n = 4 (Al44B4N48)", "r²SCAN+rVV10": 9.76, "r²SCAN": 9.78, "PBEsol": 10.38, "LDA": 10.08}, {"member": "n = 8 (Al40B8N48)", "r²SCAN+rVV10": 10.09, "r²SCAN": 10.13, "PBEsol": 10.63, "LDA": 10.31}], "agreement": {"margin": 0.05, "all methods": {"on_each_member's_sign": {"agree": 4, "disagree": 0}, "on_each_pair's_order": {"agree": 6, "disagree": 0}}, "r²SCAN against r²SCAN+rVV10": {"on_each_member's_sign": {"agree": 4, "disagree": 0}, "on_each_pair's_order": {"agree": 6, "disagree": 0}, "mean_difference": 0.0225, "mean_absolute_difference_as_percent_of_the_mean_size": 0.2, "mean_absolute_difference_in_changes_between_members_as_percent_of_their_mean_size": 3.6}, "PBEsol against r²SCAN+rVV10": {"on_each_member's_sign": {"agree": 4, "disagree": 0}, "on_each_pair's_order": {"agree": 6, "disagree": 0}, "mean_difference": 0.628, "mean_absolute_difference_as_percent_of_the_mean_size": 6.5, "mean_absolute_difference_in_changes_between_members_as_percent_of_their_mean_size": 18.7}, "LDA against r²SCAN+rVV10": {"on_each_member's_sign": {"agree": 4, "disagree": 0}, "on_each_pair's_order": {"agree": 6, "disagree": 0}, "mean_difference": 0.335, "mean_absolute_difference_as_percent_of_the_mean_size": 3.5, "mean_absolute_difference_in_changes_between_members_as_percent_of_their_mean_size": 25.4}}}, {"quantity": "the wurtzite phase's e33, in C/m²", "methods_and_checks": ["DFT, for one domain at 0 K, from structures that the learned potential PET-MAD proposed. Each functional has its own relaxations. Against measurements, the constants e of stress-free cells in r²SCAN+rVV10 had errors of −13 to +24% (14 values) in AlN and its alloys."], "members": [{"member": "n = 0 (Al48N48)", "r²SCAN+rVV10": 1.69, "r²SCAN": 1.65, "PBEsol": 1.78, "LDA": 1.84}, {"member": "n = 2 (Al46B2N48)", "r²SCAN+rVV10": 1.67, "r²SCAN": 1.63, "PBEsol": 1.77, "LDA": 1.83}, {"member": "n = 4 (Al44B4N48)", "r²SCAN+rVV10": 1.63, "r²SCAN": 1.57, "PBEsol": 1.75, "LDA": 1.81}, {"member": "n = 8 (Al40B8N48)", "r²SCAN+rVV10": 1.51, "r²SCAN": 1.46, "PBEsol": 1.67, "LDA": 1.74}], "agreement": {"margin": 0.015, "all methods": {"on_each_member's_sign": {"agree": 4, "disagree": 0}, "on_each_pair's_order": {"agree": 5, "disagree": 0, "too_close_to_tell": 1}}, "r²SCAN against r²SCAN+rVV10": {"on_each_member's_sign": {"agree": 4, "disagree": 0}, "on_each_pair's_order": {"agree": 6, "disagree": 0}, "mean_difference": -0.0475, "mean_absolute_difference_as_percent_of_the_mean_size": 2.9, "mean_absolute_difference_in_changes_between_members_as_percent_of_their_mean_size": 12.1}, "PBEsol against r²SCAN+rVV10": {"on_each_member's_sign": {"agree": 4, "disagree": 0}, "on_each_pair's_order": {"agree": 5, "disagree": 0, "too_close_to_tell": 1}, "mean_difference": 0.118, "mean_absolute_difference_as_percent_of_the_mean_size": 7.2, "mean_absolute_difference_in_changes_between_members_as_percent_of_their_mean_size": 39.7}, "LDA against r²SCAN+rVV10": {"on_each_member's_sign": {"agree": 4, "disagree": 0}, "on_each_pair's_order": {"agree": 5, "disagree": 0, "too_close_to_tell": 1}, "mean_difference": 0.18, "mean_absolute_difference_as_percent_of_the_mean_size": 11.1, "mean_absolute_difference_in_changes_between_members_as_percent_of_their_mean_size": 44.8}}}, {"quantity": "the wurtzite phase's d33 with its plane clamped, in pm/V", "methods_and_checks": ["DFT, for one domain at 0 K, from structures that the learned potential PET-MAD proposed. Each functional has its own relaxations. Against measurements, the constants d of stress-free cells in r²SCAN+rVV10 had errors of −22 to +28% (9 values) in AlN and its alloys."], "members": [{"member": "n = 0 (Al48N48)", "r²SCAN+rVV10": 4.78, "r²SCAN": 4.65, "PBEsol": 5.5, "LDA": 5.43}, {"member": "n = 2 (Al46B2N48)", "r²SCAN+rVV10": 4.61, "r²SCAN": 4.48, "PBEsol": 5.3, "LDA": 5.26}, {"member": "n = 4 (Al44B4N48)", "r²SCAN+rVV10": 4.42, "r²SCAN": 4.28, "PBEsol": 5.15, "LDA": 5.11}, {"member": "n = 8 (Al40B8N48)", "r²SCAN+rVV10": 3.96, "r²SCAN": 3.82, "PBEsol": 4.69, "LDA": 4.68}], "agreement": {"margin": 0.05, "all methods": {"on_each_member's_sign": {"agree": 4, "disagree": 0}, "on_each_pair's_order": {"agree": 6, "disagree": 0}}, "r²SCAN against r²SCAN+rVV10": {"on_each_member's_sign": {"agree": 4, "disagree": 0}, "on_each_pair's_order": {"agree": 6, "disagree": 0}, "mean_difference": -0.135, "mean_absolute_difference_as_percent_of_the_mean_size": 3.0, "mean_absolute_difference_in_changes_between_members_as_percent_of_their_mean_size": 1.5}, "PBEsol against r²SCAN+rVV10": {"on_each_member's_sign": {"agree": 4, "disagree": 0}, "on_each_pair's_order": {"agree": 6, "disagree": 0}, "mean_difference": 0.718, "mean_absolute_difference_as_percent_of_the_mean_size": 16.2, "mean_absolute_difference_in_changes_between_members_as_percent_of_their_mean_size": 4.9}, "LDA against r²SCAN+rVV10": {"on_each_member's_sign": {"agree": 4, "disagree": 0}, "on_each_pair's_order": {"agree": 6, "disagree": 0}, "mean_difference": 0.677, "mean_absolute_difference_as_percent_of_the_mean_size": 15.3, "mean_absolute_difference_in_changes_between_members_as_percent_of_their_mean_size": 9.4}}}, {"quantity": "the wurtzite phase's thickness coupling kt², in %", "methods_and_checks": ["DFT, for one domain at 0 K, from structures that the learned potential PET-MAD proposed. Each functional has its own relaxations. Against measurements, the coupling of stress-free cells in r²SCAN+rVV10 had errors of −4 to +94% (7 values) in AlN and its alloys."], "members": [{"member": "n = 0 (Al48N48)", "r²SCAN+rVV10": 8.9, "r²SCAN": 8.5, "PBEsol": 10.0, "LDA": 10.4}, {"member": "n = 2 (Al46B2N48)", "r²SCAN+rVV10": 8.4, "r²SCAN": 8.0, "PBEsol": 9.4, "LDA": 9.9}, {"member": "n = 4 (Al44B4N48)", "r²SCAN+rVV10": 7.7, "r²SCAN": 7.2, "PBEsol": 8.9, "LDA": 9.4}, {"member": "n = 8 (Al40B8N48)", "r²SCAN+rVV10": 6.3, "r²SCAN": 5.8, "PBEsol": 7.7, "LDA": 8.2}], "agreement": {"margin": 0.15, "all methods": {"on_each_member's_sign": {"agree": 4, "disagree": 0}, "on_each_pair's_order": {"agree": 6, "disagree": 0}}, "r²SCAN against r²SCAN+rVV10": {"on_each_member's_sign": {"agree": 4, "disagree": 0}, "on_each_pair's_order": {"agree": 6, "disagree": 0}, "mean_difference": -0.45, "mean_absolute_difference_as_percent_of_the_mean_size": 5.8, "mean_absolute_difference_in_changes_between_members_as_percent_of_their_mean_size": 4.7}, "PBEsol against r²SCAN+rVV10": {"on_each_member's_sign": {"agree": 4, "disagree": 0}, "on_each_pair's_order": {"agree": 6, "disagree": 0}, "mean_difference": 1.18, "mean_absolute_difference_as_percent_of_the_mean_size": 15.0, "mean_absolute_difference_in_changes_between_members_as_percent_of_their_mean_size": 15.3}, "LDA against r²SCAN+rVV10": {"on_each_member's_sign": {"agree": 4, "disagree": 0}, "on_each_pair's_order": {"agree": 6, "disagree": 0}, "mean_difference": 1.65, "mean_absolute_difference_as_percent_of_the_mean_size": 21.1, "mean_absolute_difference_in_changes_between_members_as_percent_of_their_mean_size": 16.5}}}, {"quantity": "the wurtzite phase's C33, in GPa", "methods_and_checks": ["DFT, for one domain at 0 K, from structures that the learned potential PET-MAD proposed. Each functional has its own relaxations. Against measurements, the stiffness of stress-free cells in r²SCAN+rVV10 had errors of −16 to +14% (19 values) in AlN and its alloys."], "members": [{"member": "n = 0 (Al48N48)", "r²SCAN+rVV10": 355.0, "r²SCAN": 355.0, "PBEsol": 325.0, "LDA": 340.0}, {"member": "n = 2 (Al46B2N48)", "r²SCAN+rVV10": 363.0, "r²SCAN": 363.0, "PBEsol": 334.0, "LDA": 349.0}, {"member": "n = 4 (Al44B4N48)", "r²SCAN+rVV10": 368.0, "r²SCAN": 367.0, "PBEsol": 339.0, "LDA": 355.0}, {"member": "n = 8 (Al40B8N48)", "r²SCAN+rVV10": 382.0, "r²SCAN": 381.0, "PBEsol": 356.0, "LDA": 372.0}], "agreement": {"margin": 1.5, "all methods": {"on_each_member's_sign": {"agree": 4, "disagree": 0}, "on_each_pair's_order": {"agree": 6, "disagree": 0}}, "r²SCAN against r²SCAN+rVV10": {"on_each_member's_sign": {"agree": 4, "disagree": 0}, "on_each_pair's_order": {"agree": 6, "disagree": 0}, "mean_difference": -0.5, "mean_absolute_difference_as_percent_of_the_mean_size": 0.1, "mean_absolute_difference_in_changes_between_members_as_percent_of_their_mean_size": 4.7}, "PBEsol against r²SCAN+rVV10": {"on_each_member's_sign": {"agree": 4, "disagree": 0}, "on_each_pair's_order": {"agree": 6, "disagree": 0}, "mean_difference": -28.5, "mean_absolute_difference_as_percent_of_the_mean_size": 7.8, "mean_absolute_difference_in_changes_between_members_as_percent_of_their_mean_size": 14.0}, "LDA against r²SCAN+rVV10": {"on_each_member's_sign": {"agree": 4, "disagree": 0}, "on_each_pair's_order": {"agree": 6, "disagree": 0}, "mean_difference": -13.0, "mean_absolute_difference_as_percent_of_the_mean_size": 3.5, "mean_absolute_difference_in_changes_between_members_as_percent_of_their_mean_size": 18.6}}}]}